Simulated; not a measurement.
{"formula": "La4P2TeS", "space_group": "P2/m", "property": "electric field gradients and quadrupole couplings", "method": {"name": "r²SCAN+rVV10", "program": "dft", "known_error": "In our tests on 74 crystals, 83 quadrupole couplings of various elements lay typically 10% from the measured ones, and within 25% four times in five, though small ones can be far off."}, "notes": ["The gradients are for atoms at rest. Vzz is the tensor's principal value of largest size. A coupling is the size of eQVzz/h, for the isotope's tabulated quadrupole moment Q (Stone, IAEA, INDC(NDS)-0833, 2021). A site's number counts its element's sites in the structure's order.", "Spin–orbit coupling is left out, which can move the gradients at and beside Te. In our tests it moved some heavy elements' by next to nothing, and Bi's in Bi₂Se₃ by over half."], "caution": "Some of these results are doubtful; see the notes after them.", "structure": {"cell": {"a": 7.46, "b": 4.296, "c": 7.547, "beta": 109.13}, "sites": [["La", "2m", 0.2682, 0, 0.7731], ["La", "2n", 0.2548, 0.5, 0.2343], ["P", "1a", 0, 0, 0], ["P", "1e", 0.5, 0.5, 0], ["Te", "1f", 0, 0.5, 0.5], ["S", "1g", 0.5, 0, 0.5]], "relaxed_in": "r²SCAN+rVV10", "starting_structure": "a calculated one from the Alexandria database"}, "values": {"sites": {"La1": {"Vzz_1e21_V_per_m2": 2.83, "asymmetry": 0.1, "Vzz_axis": "along its bonds to P and S", "isotope": "139La", "quadrupole_coupling_size_MHz": 14.1, "highest_NQR_line_MHz": 3.02}, "La2": {"Vzz_1e21_V_per_m2": -2.86, "asymmetry": 0.19, "Vzz_axis": "along its bonds to P and Te", "isotope": "139La", "quadrupole_coupling_size_MHz": 14.3, "highest_NQR_line_MHz": 3.04}, "P1": {"Vzz_1e21_V_per_m2": 0.46, "asymmetry": 0.29}, "P2": {"Vzz_1e21_V_per_m2": 0.44, "asymmetry": 0.01}, "Te": {"Vzz_1e21_V_per_m2": -1.35, "asymmetry": 0.97}, "S": {"Vzz_1e21_V_per_m2": -0.29, "asymmetry": 0.74, "isotope": "33S", "quadrupole_coupling_size_MHz": 0.493, "highest_NQR_line_MHz": 0.268}}}, "ground_state": {"method": "r²SCAN+rVV10", "program": "dft", "energy_above_hull_meV_per_atom": 35, "magnetic_order": "none"}, "notes_on_the_results": {"notes": ["At P1, P2, Te and S, a coarser mesh of k-points may change the gradient by up to a quarter, or by 0.04 × 10²¹ V/m² where it is small.", "Where the asymmetry is near 1, Vzz's sign and axis say little."]}, "run_times": {"this_property": ["r²SCAN+rVV10 single point with electric field gradients, 2 runs (8 atoms): 14 s (864 k-points) and 34 s (1,760 k-points) on 16 vCPUs (AMD EPYC)."]}}